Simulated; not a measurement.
{"formula": "RbMg4BiSb2", "space_group": "P4/mmm", "property": "Bader charges", "method": {"name": "r²SCAN+rVV10, with Bader's analysis of the density", "program": "our DFT code", "known_error": "In our tests on over 100 crystals, our DFT code's and VASP's mean charges of an element differed by 0.01 e in the median, and by about 0.3 e at most, in perchlorates, where our DFT code's match a calculation with all the electrons."}, "notes": ["A Bader charge is not an oxidation state: in a salt it's usually smaller, and in an alloy it also counts how the atoms share the space.", "Our own script averages the atoms' charges, and gives any maximum of the density on a bond between two like atoms of a non-metal or metalloid to those atoms.", "The values leave out spin–orbit coupling.", "The remaining notes are on the crystal's structure and ground state.", "Without spin–orbit coupling, the gap in r²SCAN+rVV10 of a compound of Pb, Bi or Po can be far wider than the real one, as it is in PbTe and Bi₂Te₃.", "With spin–orbit coupling a gap in r²SCAN+rVV10 is usually too narrow, so it needn't be nearer the real one than the gap without."], "values": {"mean_charges_e": {"Rb": 0.8, "Mg": 1.53, "Bi": -2.47, "Sb": -2.23}, "mean_basin_volumes_Å3": {"Rb": 32.3, "Mg": 8.1, "Bi": 59.4, "Sb": 63.6}}, "structure": {"cell": {"a": 4.726, "c": 11.241}, "sites": [["Rb", "1a", 0, 0, 0], ["Mg", "4i", 0, 0.5, 0.3332], ["Bi", "1b", 0, 0, 0.5], ["Sb", "2h", 0.5, 0.5, 0.1963]], "relaxed_in": "r²SCAN+rVV10", "starting_structure": "a calculated one from the Open Quantum Materials Database"}, "ground_state": {"method": "r²SCAN+rVV10", "program": "our DFT code", "energy_above_hull_meV_per_atom": 19, "magnetic_order": "none"}, "run_times": {"this_property": ["Our DFT code, r²SCAN+rVV10 single point with Bader charges (8 atoms, 144 k-points): 32 s on 4 vCPUs (Intel Xeon)."]}}